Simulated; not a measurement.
{"formula": "AgBiSeS", "space_group": "P6_3mc", "property": "lattice thermal conductivity", "of": {"temperature_K": 300}, "method": {"name": "the phonons' Boltzmann equation with three-phonon, four-phonon and isotope scattering, and wave-like tunnelling between branches, on forces from r²SCAN+rVV10", "program": "The DFT code, phono3py 4.13 and FourPhonon 1.3, with our own scripts for the force constants", "known_error": "In our tests near 300 K, some in PBEsol, crystals that were too anharmonic for this method or had imaginary modes came out at 0.3 to 4 times the measured value."}, "notes": ["The crystal is taken as perfectly ordered, and any mixing of its elements on one kind of site, as in a solid solution, would usually lower the conductivity, and greatly if their masses differ widely.", "Wavevectors q are in the reciprocal axes of the conventional cell.", "The vibrations are calculated without spin–orbit coupling, which can shift them with such heavy atoms.", "The remaining notes are on the crystal's structure and ground state.", "r²SCAN+rVV10 puts Cu's and Ag's filled d levels too high, so such a compound's gap is typically 0.6 to 1.1 eV too narrow, and can close.", "With spin–orbit coupling a gap in r²SCAN+rVV10 is usually too narrow, so it needn't be nearer the real one than the gap without."], "caution": "Some of these results are doubtful; see the notes after them.", "structure": {"cell": {"a": 4.143, "c": 13.876}, "sites": [["Ag", "2a", 0, 0, 0], ["Bi", "2b", "1/3", "2/3", 0.2227], ["Se", "2b", "1/3", "2/3", 0.5909], ["S", "2a", 0, 0, 0.3233]], "relaxed_in": "r²SCAN+rVV10", "starting_structure": "a calculated one from the Alexandria database"}, "values": {"conductivity_W_per_m_K": null}, "ground_state": {"method": "r²SCAN+rVV10", "program": "dft", "energy_above_hull_meV_per_atom": 24, "magnetic_order": "none"}, "notes_on_the_results": {"notes": ["The conductivity isn't settled, since at 300 K the calculated widths of its phonons are on average 10.2% of their frequencies, and we trust this perturbation theory only up to 8%. The fitted force constants give no imaginary phonon.", "The solution itself came to 0.81 W/(m K), as a mean over directions. That and the figures below may be far off, and count as no values. In our tests, crystals that were too anharmonic mostly came out at 0.4 to 0.9 times their measured conductivities, but CuI at 4 times. The force constants were fitted to the forces in 108 randomly displaced supercells, with Born charges found by perturbation theory with r²SCAN.", "By direction, the solution came to 0.93 W/(m K) in the plane of a and b, and 0.55 along c.", "The heat capacity is 1.55 MJ/(m³ K). In displacements as large as classical thermal motion's, the cubic forces are 25% of the harmonic ones. The strongest bonds set that figure, which says little of a loosely held atom. Over all the modes, most of which carry little heat, the phonons' widths are on average 10.2% of their frequencies. Four-phonon collisions make 20% of the scattering of those that carry the heat.", "Half of the heat is carried by phonons below 22 cm⁻¹, and nine tenths below 83, in a spectrum that reaches 301 and whose widest gap runs from 231 to 274. Half is carried by free paths of over 17 nm, in modes that hold 0.61% of the heat capacity. Half is carried by phonons that are faster than 1.4 km/s, and half by those that live longer than 7.4 ps. These medians follow whichever modes still carry the heat, so more scattering can raise them.", "By frequency, in steps of 20 cm⁻¹ from zero, the shares of the heat are 48, 30, 8, 4, 1, 3 and 3%, with 3% above 140. By branch, counted from the lowest at each wavevector, the first 6 carry 12, 11, 25, 11, 22 and 2%, and the other 18 together 16%.", "These are the 8 modes with the largest shares of the heat on this mesh of 1,445 wavevectors, each with its number of equivalent wavevectors, its frequency, speed and lifetime, and their joint share: branch 5 at q = (1/17, 0, 0), ×6, 19 cm⁻¹, 3.4 km/s, 19 ps, 6.2%; branch 3 at q = (1/17, 0, 0), ×6, 10 cm⁻¹, 1.7 km/s, 72 ps, 5.3%; branch 3 at q = (1/17, 0, 1/5), ×12, 12 cm⁻¹, 1.6 km/s, 38 ps, 5.2%; branch 5 at q = (1/17, 0, 1/5), ×12, 24 cm⁻¹, 3.0 km/s, 8.5 ps, 4.0%; branch 1 at q = (1/17, 0, 0), ×6, 6 cm⁻¹, 1.2 km/s, 79 ps, 3.1%; branch 2 at q = (1/17, 0, 1/5), ×12, 11 cm⁻¹, 1.5 km/s, 25 ps, 2.5%; branch 5 at q = (0, 0, 1/5), ×2, 18 cm⁻¹, 3.6 km/s, 3.5 ps, 2.3%; branch 3 at q = (1/17, 0, 2/5), ×12, 16 cm⁻¹, 1.7 km/s, 20 ps, 2.0%. The modes nearest Γ also stand for the longer waves that the mesh misses, so their shares, and those of the lowest frequencies, depend on the mesh. The four-phonon rates are sampled at random, so the lifetime and share of a mode that is scattered mostly that way can be far off.", "It would be 13% higher without four-phonon scattering, the same with one isotope of each element, and 6% lower by relaxation times, which treat every collision as resisting the flow. Tunnelling between modes gives 24% of it, or 0.20 W/(m K), which is left out of the shares of the heat above. Our own correction for the longest sound waves, which phono3py's mesh samples poorly, gives 10% of the conductivity. In grains of 100 nm, whose walls scatter every phonon, it is 0.67 W/(m K), or 83% as much. That includes 0.20 W/(m K) of tunnelling, which was calculated again with the walls' scattering added to the modes' widths. Of the heat in those grains, tunnelling aside, half is carried below 26 cm⁻¹ and nine tenths below 111, and the lowest three branches carry 45%. With tunnelling, the conductivity within such a grain is 0.78 W/(m K) along a, 0.78 along b and 0.45 along c. Tunnelling isn't calculated again for the mean values without four-phonon scattering and with one isotope of each element, but is held at 0.20 W/(m K).", "By the fitted force constants, the lowest optical mode at Γ is 1 cm⁻¹, moving the atoms mostly perpendicular to c, with 58% of its kinetic energy on Bi and 27% on Ag; and the lowest mode of the waves that double the cell, at A, is 8 cm⁻¹, moving the atoms mostly perpendicular to c, with 55% of its kinetic energy on Bi, 26% on Ag and 13% on Se. Under 40 cm⁻¹ the fit can be off by tens of cm⁻¹, and can hide a weak instability. A mode can be low because its atoms are heavy, so these shares needn't show which atom is held most loosely.", "At 300 K its phonons are strongly damped. Heat then also shifts their frequencies, which is left out, and can change the value by a third or more.", "Its harmonic spectrum, by frozen waves, leaves it unsettled whether any mode is imaginary. The lowest came out at 4i cm⁻¹ at Γ."]}, "run_times": {"this_property": ["Drawing of randomly displaced supercells: 1 s on 4 vCPUs (Intel Xeon).", "r²SCAN+rVV10 single point, 102 runs: from 6 s (32 atoms, 12 k-points) to 31 s (40 atoms, 24 k-points) on 16 vCPUs (AMD EPYC), summing to 22 min.", "r²SCAN+rVV10 single point, 10 runs (40 atoms, 4 k-points): 22 to 27 s each on 4 vCPUs (AMD EPYC), summing to 4.1 min.", "r²SCAN DFPT permittivity and Born charges with their ground state (8 atoms, 192 k-points, 676-point k-mesh for the density and further k-points of its own for the field's response): 82 s on 16 vCPUs (AMD EPYC).", "phono3py and FourPhonon, phonon Boltzmann transport with three-phonon scattering and randomly sampled four-phonon processes, after a fit of force constants to given forces (8 atoms, 1,445 three-phonon q-points): 2.8 min on 16 vCPUs (AMD EPYC).", "Together these used 7.3 vCPU-hours."]}}